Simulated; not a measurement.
{"formula": "TiNiSb", "space_group": "F-43m", "property": "each d shell's own U and V, and the gap and moments with them", "method": {"name": "linear response for U and V, starting from the crystal as relaxed in r²SCAN", "program": "dft", "settings": {"element": "Ti"}, "run_in": "PBEsol+U+V", "in_general": "U, the repulsion within a d shell, and V, that with the ligands' p shells, come from their occupations' response to shifted levels, self-consistently in PBEsol, on the ground state's structure and magnetic order. A U belongs to its functional and orbitals, here the 2+ ions'. Gaps missed measured ones by 0.7 eV on average. A 3d oxide's valence top can be falsely O p, as in LiCoO₂. The DFT code calculates the states, their responses and each U and V. Our own scripts take means, gaps and orbitals' shares from its outputs, and the middle of any V that it gives only as a range."}, "caution": "Some of these results are doubtful; see the notes after them.", "values": {"mean_U_by_linear_response_in_eV": null, "mean_V_to_the_ligands_by_linear_response_in_eV": null, "band_gap_by_PBEsol+U+V_in_eV": null, "largest_moment_of_an_atom_by_PBEsol+U+V_in_μB": null, "d_share_of_the_valence-band_top_by_PBEsol+U+V_in_%": null}, "structure": {"cell": {"a": 5.917}, "sites": [["Ti", "4a", 0, 0, 0], ["Ni", "4c", 0.25, 0.25, 0.25], ["Sb", "4b", 0.5, 0.5, 0.5]], "relaxed_in": "r²SCAN", "starting_structure": "a measured one from the Crystallography Open Database"}, "notes_on_the_results": {"notes": ["Linear response in the DFT code, in PBEsol, gives this crystal no U. With a first guess of U, 7.3 eV on Ni and 6 eV on Ti, the lowest state that was found in this cell has moments, and a gap of under 0.3 eV or none. In our tests the response of a magnetic metal seldom gave a sound U."], "on_the_method": {"caveats": ["In our tests the response of a magnetic metal seldom gave a sound U."]}}, "run_times": {"this_calculation": ["PBEsol+U+V ground-state search (6 atoms, 32 k-points, spin-polarised): 24 s on 16 vCPUs (AMD EPYC)."]}}